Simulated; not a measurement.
{"material": "amorphous Hf₀.₇Al₀.₃O₁.₈₅ on 4H-SiC", "family": "amorphous insulators on GaN and silicon carbide", "design": {"channel": "4H-SiC", "host": "Hf", "guest": "Al", "share": 0.3, "nitrogen": 0}, "what": "one periodic stack of amorphous Hf₀.₇Al₀.₃O₁.₈₅ and 4H-SiC(0001), with two interfaces", "formula": "Al10Hf24C120H24O75Si120", "method": "Quenched from the melt with the learned potential PET-MAD, and partly relaxed in r²SCAN with the channel's inner planes held. The barriers use this stack's line-up, HSE06 edges for the channel, and dielectric-dependent PBE0 edges for the vibrating glass. The channel is two mirrored halves, whose backs are capped with hydrogen and face each other across a gap.", "check_against_measurements": {"summary": "Barriers for holes were compared with 18 photoemission values from three groups, mostly of simple oxides on GaN. A change of insulator within one group's values was 0.63 eV off, against 1.03 eV for predicting no change, but among the metal oxides alone it was hardly better than predicting no change. Barriers for electrons failed the same check (1.6 eV off, no better than no change), and oxynitrides, the interface's own dipole and the other properties are unchecked.", "properties": {"barrier for holes": {"bar": "missed, with an error in a change of 0.63 eV, where 0.5 was allowed and predicting no change gives 1.03", "least_change_taken_as_resolved": "0.65 eV"}}, "failed": {"barrier for electrons": "an error in a change of 1.63 eV, against a bar of 0.50 and 1.60 for predicting no change"}}, "known_limit": "Against 12 measured cases on GaN and SiC, ten of this method's conduction edges were within about 0.8 eV, as often high as low. MgO's was about 3 eV too low, and that of an oxide of Al and Ti 1.5 eV too high. So a change in the barrier for electrons between insulators was no better than predicting none.", "caveats": ["By our own rule, a cell is partly crystallised if its cations' strongest Bragg peak is over half a perfect crystal's. Glassy ones have 0.15 to 0.4 of it, and some lie between.", "The hybrid's gaps of these glasses can miss those of real films by about 2 eV either way. Silica's is 9.9 eV against a measured 8.9 (Afanas'ev and Stesmans, 2000), and MgO's barriers on GaN are 2.3 eV for holes and 0.1 for electrons, against a measured 1.2 and 2.8 (Supardan and colleagues, 2019)."], "against_photoemission": "This very pair wasn't compared. In the check's Al₂Hf₂O₇ on 4H-SiC, the insulator's conduction edge over the channel's valence edge is 0.24 eV below one group's measured value, and the barrier for holes is 1.01 eV above one group's measured value. This design may miss by another amount.", "quench_ps": 13.8, "partly_crystallised": false, "strongest_bragg_peak_of_the_cations": 0.163, "barriers_ev": {"electrons": 0.998, "holes": 2.243}, "r2scan_gap_at_one_k_point_ev": 2.794, "largest_force_left_ev_angstrom": 0.048, "structure_from_learned_potential": {"lattice_angstrom": [[9.228, 5.328, 0.0], [-9.228, 5.328, 0.0], [0.0, 0.0, 43.491]], "sites_fractional": [["Si", 0.0069, 0.5034, 0.6304], ["Si", 0.1698, 0.836, 0.6303], ["Si", 0.0027, 0.0033, 0.629], ["Si", 0.1661, 0.331, 0.6291], ["Si", 0.3357, 0.6683, 0.6305], ["Si", 0.3341, 0.1688, 0.6302], ["Si", 0.501, 0.501, 0.6318], ["Si", 0.6694, 0.8391, 0.6305], ["Si", 0.5039, 0.002, 0.6305], ["Si", 0.6739, 0.3382, 0.6312], ["Si", 0.8357, 0.6703, 0.6327], ["Si", 0.8361, 0.1711, 0.6286], ["C", 0.1696, 0.6689, 0.6156], ["C", 0.3364, 0.0024, 0.6164], ["C", 0.1681, 0.1672, 0.6145], ["C", 0.3345, 0.5, 0.6166], ["C", 0.502, 0.8342, 0.6158], ["C", 0.5039, 0.3357, 0.617], ["C", 0.6689, 0.6695, 0.6175], ["C", 0.8361, 0.0035, 0.6152], ["C", 0.6691, 0.17, 0.6155], ["C", 0.8396, 0.5062, 0.6169], ["C", 0.0012, 0.8347, 0.6165], ["C", 0.0023, 0.3367, 0.6152], ["Si", 0.1669, 0.6669, 0.5723], ["Si", 0.3339, 0.0003, 0.5726], ["Si", 0.1669, 0.1666, 0.5718], ["Si", 0.3337, 0.5001, 0.5727], ["Si", 0.5002, 0.8332, 0.5724], ["Si", 0.5008, 0.3338, 0.5729], ["Si", 0.667, 0.667, 0.5731], ["Si", 0.8335, 0.0004, 0.5719], ["Si", 0.6667, 0.1673, 0.5722], ["Si", 0.8346, 0.5016, 0.5729], ["Si", 0.9997, 0.833, 0.5726], ["Si", 0.0002, 0.3341, 0.5719], ["C", 0.1667, 0.5, 0.5579], ["C", 0.3333, 0.8333, 0.5579], ["C", 0.1667, 1.0, 0.5579], ["C", 0.3333, 0.3333, 0.5579], ["C", 0.5, 0.6667, 0.5579], ["C", 0.5, 0.1667, 0.5579], ["C", 0.6667, 0.5, 0.5579], ["C", 0.8333, 0.8333, 0.5579], ["C", 0.6667, 1.0, 0.5579], ["C", 0.8333, 0.3333, 0.5579], ["C", 0.0, 0.6667, 0.5579], ["C", 0.0, 0.1667, 0.5579], ["Si", 0.1667, 0.5, 0.5143], ["Si", 0.3333, 0.8333, 0.5143], ["Si", 0.1667, 1.0, 0.5143], ["Si", 0.3333, 0.3333, 0.5143], ["Si", 0.5, 0.6667, 0.5143], ["Si", 0.5, 0.1667, 0.5143], ["Si", 0.6667, 0.5, 0.5143], ["Si", 0.8333, 0.8333, 0.5143], ["Si", 0.6667, 1.0, 0.5143], ["Si", 0.8333, 0.3333, 0.5143], ["Si", 0.0, 0.6667, 0.5143], ["Si", 0.0, 0.1667, 0.5143], ["C", 0.1667, 0.6667, 0.4998], ["C", 0.3333, 0.0, 0.4998], ["C", 0.1667, 0.1667, 0.4998], ["C", 0.3333, 0.5, 0.4998], ["C", 0.5, 0.8333, 0.4998], ["C", 0.5, 0.3333, 0.4998], ["C", 0.6667, 0.6667, 0.4998], ["C", 0.8333, 0.0, 0.4998], ["C", 0.6667, 0.1667, 0.4998], ["C", 0.8333, 0.5, 0.4998], ["C", 0.0, 0.8333, 0.4998], ["C", 0.0, 0.3333, 0.4998], ["Si", 0.1667, 0.6667, 0.4564], ["Si", 0.3333, 0.0, 0.4564], ["Si", 0.1667, 0.1667, 0.4564], ["Si", 0.3333, 0.5, 0.4564], ["Si", 0.5, 0.8333, 0.4564], ["Si", 0.5, 0.3333, 0.4564], ["Si", 0.6667, 0.6667, 0.4564], ["Si", 0.8333, 0.0, 0.4564], ["Si", 0.6667, 0.1667, 0.4564], ["Si", 0.8333, 0.5, 0.4564], ["Si", 0.0, 0.8333, 0.4564], ["Si", 0.0, 0.3333, 0.4564], ["C", 1.0, 0.5, 0.4421], ["C", 0.1667, 0.8333, 0.4421], ["C", 0.0, 0.0, 0.4421], ["C", 0.1667, 0.3333, 0.4421], ["C", 0.3333, 0.6667, 0.4421], ["C", 0.3333, 0.1667, 0.4421], ["C", 0.5, 0.5, 0.4421], ["C", 0.6667, 0.8333, 0.4421], ["C", 0.5, 1.0, 0.4421], ["C", 0.6667, 0.3333, 0.4421], ["C", 0.8333, 0.6667, 0.4421], ["C", 0.8333, 0.1667, 0.4421], ["Si", 1.0, 0.5, 0.3985], ["Si", 0.1667, 0.8333, 0.3985], ["Si", 0.0, 0.0, 0.3985], ["Si", 0.1667, 0.3333, 0.3985], ["Si", 0.3333, 0.6667, 0.3985], ["Si", 0.3333, 0.1667, 0.3985], ["Si", 0.5, 0.5, 0.3985], ["Si", 0.6667, 0.8333, 0.3985], ["Si", 0.5, 1.0, 0.3985], ["Si", 0.6667, 0.3333, 0.3985], ["Si", 0.8333, 0.6667, 0.3985], ["Si", 0.8333, 0.1667, 0.3985], ["C", 0.1667, 0.6667, 0.384], ["C", 0.3333, 0.0, 0.384], ["C", 0.1667, 0.1667, 0.384], ["C", 0.3333, 0.5, 0.384], ["C", 0.5, 0.8333, 0.384], ["C", 0.5, 0.3333, 0.384], ["C", 0.6667, 0.6667, 0.384], ["C", 0.8333, 0.0, 0.384], ["C", 0.6667, 0.1667, 0.384], ["C", 0.8333, 0.5, 0.384], ["C", 0.0, 0.8333, 0.384], ["C", 0.0, 0.3333, 0.384], ["H", 0.1667, 0.6667, 0.3594], ["H", 0.3333, 0.0, 0.3594], ["H", 0.1667, 0.1667, 0.3594], ["H", 0.3333, 0.5, 0.3594], ["H", 0.5, 0.8333, 0.3594], ["H", 0.5, 0.3333, 0.3594], ["H", 0.6667, 0.6667, 0.3594], ["H", 0.8333, 0.0, 0.3594], ["H", 0.6667, 0.1667, 0.3594], ["H", 0.8333, 0.5, 0.3594], ["H", 0.0, 0.8333, 0.3594], ["H", 0.0, 0.3333, 0.3594], ["Si", 0.0036, 0.5048, 0.0005], ["Si", 0.1678, 0.8402, 0.9988], ["Si", 0.9969, 0.0014, 0.9985], ["Si", 0.1633, 0.3357, 0.0002], ["Si", 0.3375, 0.672, 1.0], ["Si", 0.3335, 0.1694, 0.0003], ["Si", 0.5004, 0.5013, 0.0001], ["Si", 0.6675, 0.8352, 0.0003], ["Si", 0.4992, 0.0037, 0.9991], ["Si", 0.6682, 0.3363, 0.001], ["Si", 0.8332, 0.6649, 0.0009], ["Si", 0.8345, 0.1692, 0.9989], ["C", 0.1705, 0.6735, 0.0139], ["C", 0.3334, 0.004, 0.0146], ["C", 0.1648, 0.1679, 0.0132], ["C", 0.3331, 0.5016, 0.0139], ["C", 0.5019, 0.8375, 0.0141], ["C", 0.499, 0.335, 0.0146], ["C", 0.6664, 0.6668, 0.0144], ["C", 0.8336, 0.0021, 0.014], ["C", 0.6676, 0.1679, 0.0137], ["C", 0.8359, 0.5017, 0.0153], ["C", 0.9993, 0.8359, 0.0135], ["C", 0.9993, 0.3355, 0.0145], ["Si", 0.1677, 0.6684, 0.0576], ["Si", 0.3333, 0.0005, 0.0578], ["Si", 0.166, 0.1665, 0.0575], ["Si", 0.3332, 0.5002, 0.0578], ["Si", 0.5002, 0.8342, 0.0577], ["Si", 0.4995, 0.3335, 0.058], ["Si", 0.6664, 0.6664, 0.0579], ["Si", 0.8335, 0.0004, 0.0576], ["Si", 0.6669, 0.1665, 0.0575], ["Si", 0.834, 0.5002, 0.0582], ["Si", 0.0001, 0.8341, 0.0575], ["Si", 0.9996, 0.3335, 0.0579], ["C", 0.1667, 0.5, 0.0722], ["C", 0.3333, 0.8333, 0.0722], ["C", 0.1667, 1.0, 0.0722], ["C", 0.3333, 0.3333, 0.0722], ["C", 0.5, 0.6667, 0.0722], ["C", 0.5, 0.1667, 0.0722], ["C", 0.6667, 0.5, 0.0722], ["C", 0.8333, 0.8333, 0.0722], ["C", 0.6667, 1.0, 0.0722], ["C", 0.8333, 0.3333, 0.0722], ["C", 0.0, 0.6667, 0.0722], ["C", 0.0, 0.1667, 0.0722], ["Si", 0.1667, 0.5, 0.1158], ["Si", 0.3333, 0.8333, 0.1158], ["Si", 0.1667, 1.0, 0.1158], ["Si", 0.3333, 0.3333, 0.1158], ["Si", 0.5, 0.6667, 0.1158], ["Si", 0.5, 0.1667, 0.1158], ["Si", 0.6667, 0.5, 0.1158], ["Si", 0.8333, 0.8333, 0.1158], ["Si", 0.6667, 1.0, 0.1158], ["Si", 0.8333, 0.3333, 0.1158], ["Si", 0.0, 0.6667, 0.1158], ["Si", 0.0, 0.1667, 0.1158], ["C", 0.1667, 0.6667, 0.1303], ["C", 0.3333, 0.0, 0.1303], ["C", 0.1667, 0.1667, 0.1303], ["C", 0.3333, 0.5, 0.1303], ["C", 0.5, 0.8333, 0.1303], ["C", 0.5, 0.3333, 0.1303], ["C", 0.6667, 0.6667, 0.1303], ["C", 0.8333, 0.0, 0.1303], ["C", 0.6667, 0.1667, 0.1303], ["C", 0.8333, 0.5, 0.1303], ["C", 0.0, 0.8333, 0.1303], ["C", 0.0, 0.3333, 0.1303], ["Si", 0.1667, 0.6667, 0.1737], ["Si", 0.3333, 0.0, 0.1737], ["Si", 0.1667, 0.1667, 0.1737], ["Si", 0.3333, 0.5, 0.1737], ["Si", 0.5, 0.8333, 0.1737], ["Si", 0.5, 0.3333, 0.1737], ["Si", 0.6667, 0.6667, 0.1737], ["Si", 0.8333, 0.0, 0.1737], ["Si", 0.6667, 0.1667, 0.1737], ["Si", 0.8333, 0.5, 0.1737], ["Si", 0.0, 0.8333, 0.1737], ["Si", 0.0, 0.3333, 0.1737], ["C", 1.0, 0.5, 0.188], ["C", 0.1667, 0.8333, 0.188], ["C", 0.0, 0.0, 0.188], ["C", 0.1667, 0.3333, 0.188], ["C", 0.3333, 0.6667, 0.188], ["C", 0.3333, 0.1667, 0.188], ["C", 0.5, 0.5, 0.188], ["C", 0.6667, 0.8333, 0.188], ["C", 0.5, 1.0, 0.188], ["C", 0.6667, 0.3333, 0.188], ["C", 0.8333, 0.6667, 0.188], ["C", 0.8333, 0.1667, 0.188], ["Si", 1.0, 0.5, 0.2316], ["Si", 0.1667, 0.8333, 0.2316], ["Si", 0.0, 0.0, 0.2316], ["Si", 0.1667, 0.3333, 0.2316], ["Si", 0.3333, 0.6667, 0.2316], ["Si", 0.3333, 0.1667, 0.2316], ["Si", 0.5, 0.5, 0.2316], ["Si", 0.6667, 0.8333, 0.2316], ["Si", 0.5, 1.0, 0.2316], ["Si", 0.6667, 0.3333, 0.2316], ["Si", 0.8333, 0.6667, 0.2316], ["Si", 0.8333, 0.1667, 0.2316], ["C", 0.1667, 0.6667, 0.2461], ["C", 0.3333, 0.0, 0.2461], ["C", 0.1667, 0.1667, 0.2461], ["C", 0.3333, 0.5, 0.2461], ["C", 0.5, 0.8333, 0.2461], ["C", 0.5, 0.3333, 0.2461], ["C", 0.6667, 0.6667, 0.2461], ["C", 0.8333, 0.0, 0.2461], ["C", 0.6667, 0.1667, 0.2461], ["C", 0.8333, 0.5, 0.2461], ["C", 0.0, 0.8333, 0.2461], ["C", 0.0, 0.3333, 0.2461], ["H", 0.1667, 0.6667, 0.2707], ["H", 0.3333, 0.0, 0.2707], ["H", 0.1667, 0.1667, 0.2707], ["H", 0.3333, 0.5, 0.2707], ["H", 0.5, 0.8333, 0.2707], ["H", 0.5, 0.3333, 0.2707], ["H", 0.6667, 0.6667, 0.2707], ["H", 0.8333, 0.0, 0.2707], ["H", 0.6667, 0.1667, 0.2707], ["H", 0.8333, 0.5, 0.2707], ["H", 0.0, 0.8333, 0.2707], ["H", 0.0, 0.3333, 0.2707], ["O", 0.8022, 0.0131, 0.7153], ["Hf", 0.0188, 0.0999, 0.8012], ["O", 0.8743, 0.9586, 0.9026], ["O", 0.668, 0.35, 0.9644], ["O", 0.4807, 0.0049, 0.9619], ["O", 0.4976, 0.5008, 0.6693], ["Hf", 0.2737, 0.6989, 0.8212], ["O", 0.2149, 0.559, 0.8546], ["O", 0.2156, 0.7303, 0.9076], ["O", 0.6953, 0.6715, 0.9158], ["Al", 0.1999, 0.8566, 0.8865], ["O", 0.8343, 0.6764, 0.6715], ["O", 0.664, 0.4373, 0.7256], ["Hf", 0.4863, 0.2203, 0.8759], ["O", 0.3336, 0.5201, 0.9139], ["O", 0.1589, 0.3334, 0.9618], ["O", 0.4879, 0.3549, 0.7918], ["O", 0.622, 0.1584, 0.8533], ["O", 0.0303, 0.9378, 0.7245], ["Hf", 0.7524, 0.0809, 0.7548], ["Hf", 0.5432, 0.5161, 0.7135], ["O", 0.8999, 0.3448, 0.719], ["Hf", 0.6847, 0.4728, 0.9295], ["Hf", 0.8067, 0.5875, 0.8221], ["Al", 0.3632, 0.2528, 0.7632], ["O", 0.02, 0.4957, 0.6699], ["O", 0.3756, 0.4149, 0.7418], ["Hf", 0.8512, 0.3719, 0.8853], ["O", 0.7679, 0.4053, 0.794], ["O", 0.1745, 0.8657, 0.9611], ["O", 0.2052, 0.2503, 0.7807], ["O", 0.0494, 0.8687, 0.8976], ["O", 0.4547, 0.1267, 0.7703], ["Hf", 0.9493, 0.1562, 0.9247], ["O", 0.1152, 0.5028, 0.7917], ["O", 0.8757, 0.5399, 0.9096], ["O", 0.3988, 0.662, 0.7905], ["O", 0.3486, 0.6711, 0.9618], ["Al", 0.9989, 0.3121, 0.6897], ["O", 0.0366, 0.3839, 0.9046], ["O", 0.6567, 0.2889, 0.9049], ["O", 0.3779, 0.1281, 0.835], ["O", 0.3315, 0.1681, 0.9608], ["Hf", 0.5318, 0.7055, 0.9294], ["Al", 0.3687, 0.7673, 0.758], ["O", 0.6279, 0.6298, 0.8148], ["Hf", 0.1653, 0.1363, 0.6983], ["O", 0.7731, 0.9273, 0.8433], ["Hf", 0.1707, 0.5651, 0.9314], ["Hf", 0.5764, 0.2251, 0.8073], ["O", 0.6111, 0.4, 0.8444], ["O", 0.8325, 0.6576, 0.9631], ["O", 0.9228, 0.7004, 0.786], ["O", 0.4968, 0.4968, 0.9614], ["Hf", 0.9197, 0.3522, 0.8058], ["O", 0.8221, 0.9572, 0.7824], ["Hf", 0.8359, 0.4753, 0.7022], ["Al", 0.493, 0.45, 0.8243], ["O", 0.871, 0.7329, 0.853], ["Hf", 0.6206, 0.812, 0.8036], ["O", 0.5621, 0.8906, 0.7645], ["Al", 0.9171, 0.9059, 0.865], ["Al", 0.3373, 0.0094, 0.9441], ["O", 0.3275, 0.6702, 0.6679], ["Hf", 0.9093, 0.821, 0.9305], ["Hf", 0.2062, 0.7075, 0.6972], ["O", 0.0015, 0.0025, 0.6675], ["O", 0.4786, 0.3647, 0.9064], ["O", 0.8138, 0.1575, 0.8923], ["O", 0.1405, 0.3065, 0.6664], ["O", 0.6796, 0.7123, 0.7256], ["O", 0.9069, 0.4669, 0.8441], ["O", 0.1343, 0.9865, 0.7893], ["O", 0.7187, 0.151, 0.7971], ["O", 0.3462, 0.0316, 0.9025], ["Hf", 0.0785, 0.8152, 0.7585], ["O", 0.239, 0.7927, 0.782], ["O", 0.3256, 0.1492, 0.727], ["Hf", 0.6519, 0.9883, 0.8673], ["O", 0.5497, 0.8514, 0.9004], ["O", 0.2083, 0.8397, 0.8456], ["O", 0.8475, 0.169, 0.9615], ["O", 0.5227, 0.004, 0.6674], ["O", 0.2656, 0.6079, 0.7337], ["Hf", 0.1804, 0.4069, 0.7561], ["O", 0.0135, 0.2528, 0.8339], ["O", 0.0224, 0.5162, 0.9635], ["O", 0.9863, 0.9991, 0.9597], ["O", 0.8391, 0.1765, 0.6672], ["O", 0.6648, 0.8276, 0.9629], ["O", 0.9648, 0.2368, 0.7724], ["O", 0.1708, 0.8287, 0.6678], ["O", 0.0716, 0.03, 0.8426], ["O", 0.3137, 0.1683, 0.6672], ["O", 0.3263, 0.8758, 0.7275], ["Al", 0.6777, 0.0324, 0.688], ["O", 0.3451, 0.3835, 0.8478], ["Hf", 0.8381, 0.8509, 0.6995], ["Hf", 0.3178, 0.3352, 0.9336], ["Hf", 0.1734, 0.366, 0.8658], ["O", 0.0996, 0.2685, 0.7193], ["O", 0.1539, 0.2235, 0.9038], ["O", 0.6169, 0.0979, 0.722], ["O", 0.4953, 0.8518, 0.8337], ["Al", 0.4421, 0.0682, 0.7316], ["Al", 0.2031, 0.9866, 0.8266], ["O", 0.7008, 0.3549, 0.6681], ["O", 0.6864, 0.8674, 0.6683], ["O", 0.0187, 0.6605, 0.7224]]}, "structure_after_r2scan": {"lattice_angstrom": [[9.228, 5.328, 0.0], [-9.228, 5.328, 0.0], [0.0, 0.0, 43.491]], "sites_fractional": [["Si", 0.0049, 0.5008, 0.63], ["Si", 0.1691, 0.8333, 0.6305], ["Si", 0.001, 0.0002, 0.629], ["Si", 0.165, 0.3292, 0.6292], ["Si", 0.3347, 0.6662, 0.6304], ["Si", 0.3325, 0.1662, 0.6303], ["Si", 0.4999, 0.4985, 0.6317], ["Si", 0.6678, 0.836, 0.6301], ["Si", 0.5031, 0.9999, 0.6305], ["Si", 0.6724, 0.3351, 0.6309], ["Si", 0.8342, 0.6674, 0.6321], ["Si", 0.8342, 0.1677, 0.6286], ["C", 0.1685, 0.6668, 0.6156], ["C", 0.3356, 0.0004, 0.6165], ["C", 0.1669, 0.1653, 0.6147], ["C", 0.3336, 0.4981, 0.6166], ["C", 0.5008, 0.8323, 0.6157], ["C", 0.5025, 0.3333, 0.617], ["C", 0.6674, 0.6671, 0.6173], ["C", 0.8348, 0.001, 0.6152], ["C", 0.6681, 0.1675, 0.6154], ["C", 0.838, 0.5035, 0.6166], ["C", 0.0008, 0.8326, 0.6165], ["C", 0.0006, 0.3339, 0.6152], ["Si", 0.1667, 0.6666, 0.5723], ["Si", 0.3338, 0.0, 0.5727], ["Si", 0.1666, 0.1663, 0.5719], ["Si", 0.3335, 0.4996, 0.5727], ["Si", 0.5, 0.8329, 0.5724], ["Si", 0.5005, 0.3332, 0.573], ["Si", 0.6667, 0.6666, 0.573], ["Si", 0.8334, 0.0001, 0.572], ["Si", 0.6666, 0.1668, 0.5722], ["Si", 0.8345, 0.5012, 0.5728], ["Si", 0.9999, 0.8327, 0.5726], ["Si", 0.9999, 0.3336, 0.5719], ["C", 0.1667, 0.5, 0.5579], ["C", 0.3333, 0.8333, 0.5579], ["C", 0.1667, 1.0, 0.5579], ["C", 0.3333, 0.3333, 0.5579], ["C", 0.5, 0.6667, 0.5579], ["C", 0.5, 0.1667, 0.5579], ["C", 0.6667, 0.5, 0.5579], ["C", 0.8333, 0.8333, 0.5579], ["C", 0.6667, 1.0, 0.5579], ["C", 0.8333, 0.3333, 0.5579], ["C", 0.0, 0.6667, 0.5579], ["C", 0.0, 0.1667, 0.5579], ["Si", 0.1667, 0.5, 0.5143], ["Si", 0.3333, 0.8333, 0.5143], ["Si", 0.1667, 1.0, 0.5143], ["Si", 0.3333, 0.3333, 0.5143], ["Si", 0.5, 0.6667, 0.5143], ["Si", 0.5, 0.1667, 0.5143], ["Si", 0.6667, 0.5, 0.5143], ["Si", 0.8333, 0.8333, 0.5143], ["Si", 0.6667, 1.0, 0.5143], ["Si", 0.8333, 0.3333, 0.5143], ["Si", 0.0, 0.6667, 0.5143], ["Si", 0.0, 0.1667, 0.5143], ["C", 0.1667, 0.6667, 0.4998], ["C", 0.3333, 0.0, 0.4998], ["C", 0.1667, 0.1667, 0.4998], ["C", 0.3333, 0.5, 0.4998], ["C", 0.5, 0.8333, 0.4998], ["C", 0.5, 0.3333, 0.4998], ["C", 0.6667, 0.6667, 0.4998], ["C", 0.8333, 0.0, 0.4998], ["C", 0.6667, 0.1667, 0.4998], ["C", 0.8333, 0.5, 0.4998], ["C", 0.0, 0.8333, 0.4998], ["C", 0.0, 0.3333, 0.4998], ["Si", 0.1667, 0.6667, 0.4564], ["Si", 0.3333, 0.0, 0.4564], ["Si", 0.1667, 0.1667, 0.4564], ["Si", 0.3333, 0.5, 0.4564], ["Si", 0.5, 0.8333, 0.4564], ["Si", 0.5, 0.3333, 0.4564], ["Si", 0.6667, 0.6667, 0.4564], ["Si", 0.8333, 0.0, 0.4564], ["Si", 0.6667, 0.1667, 0.4564], ["Si", 0.8333, 0.5, 0.4564], ["Si", 0.0, 0.8333, 0.4564], ["Si", 0.0, 0.3333, 0.4564], ["C", 1.0, 0.5, 0.4421], ["C", 0.1667, 0.8333, 0.4421], ["C", 0.0, 0.0, 0.4421], ["C", 0.1667, 0.3333, 0.4421], ["C", 0.3333, 0.6667, 0.4421], ["C", 0.3333, 0.1667, 0.4421], ["C", 0.5, 0.5, 0.4421], ["C", 0.6667, 0.8333, 0.4421], ["C", 0.5, 1.0, 0.4421], ["C", 0.6667, 0.3333, 0.4421], ["C", 0.8333, 0.6667, 0.4421], ["C", 0.8333, 0.1667, 0.4421], ["Si", 1.0, 0.5, 0.3985], ["Si", 0.1667, 0.8333, 0.3985], ["Si", 0.0, 0.0, 0.3985], ["Si", 0.1667, 0.3333, 0.3985], ["Si", 0.3333, 0.6667, 0.3985], ["Si", 0.3333, 0.1667, 0.3985], ["Si", 0.5, 0.5, 0.3985], ["Si", 0.6667, 0.8333, 0.3985], ["Si", 0.5, 1.0, 0.3985], ["Si", 0.6667, 0.3333, 0.3985], ["Si", 0.8333, 0.6667, 0.3985], ["Si", 0.8333, 0.1667, 0.3985], ["C", 0.1667, 0.6667, 0.384], ["C", 0.3333, 0.0, 0.384], ["C", 0.1667, 0.1667, 0.384], ["C", 0.3333, 0.5, 0.384], ["C", 0.5, 0.8333, 0.384], ["C", 0.5, 0.3333, 0.384], ["C", 0.6667, 0.6667, 0.384], ["C", 0.8333, 0.0, 0.384], ["C", 0.6667, 0.1667, 0.384], ["C", 0.8333, 0.5, 0.384], ["C", 0.0, 0.8333, 0.384], ["C", 0.0, 0.3333, 0.384], ["H", 0.1667, 0.6667, 0.3594], ["H", 0.3333, 0.0, 0.3594], ["H", 0.1667, 0.1667, 0.3594], ["H", 0.3333, 0.5, 0.3594], ["H", 0.5, 0.8333, 0.3594], ["H", 0.5, 0.3333, 0.3594], ["H", 0.6667, 0.6667, 0.3594], ["H", 0.8333, 0.0, 0.3594], ["H", 0.6667, 0.1667, 0.3594], ["H", 0.8333, 0.5, 0.3594], ["H", 0.0, 0.8333, 0.3594], ["H", 0.0, 0.3333, 0.3594], ["Si", 0.0003, 0.501, 0.0005], ["Si", 0.1647, 0.8361, 0.999], ["Si", 0.9941, 0.9977, 0.9985], ["Si", 0.1609, 0.3328, 0.0004], ["Si", 0.3345, 0.6683, 1.0], ["Si", 0.3311, 0.1657, 0.0004], ["Si", 0.4974, 0.4975, 0.0], ["Si", 0.6652, 0.8317, 0.9999], ["Si", 0.4968, 0.0003, 0.9989], ["Si", 0.6657, 0.3327, 0.0009], ["Si", 0.8299, 0.661, 0.0009], ["Si", 0.8318, 0.166, 0.999], ["C", 0.1679, 0.6701, 0.0138], ["C", 0.3311, 0.0005, 0.0146], ["C", 0.1628, 0.165, 0.0131], ["C", 0.331, 0.499, 0.014], ["C", 0.4998, 0.8346, 0.0138], ["C", 0.497, 0.3319, 0.0145], ["C", 0.6638, 0.6639, 0.0144], ["C", 0.8312, 0.9991, 0.0139], ["C", 0.6651, 0.165, 0.0136], ["C", 0.8331, 0.4983, 0.0152], ["C", 0.9965, 0.8324, 0.0134], ["C", 0.9968, 0.3324, 0.0146], ["Si", 0.1673, 0.6678, 0.0575], ["Si", 0.333, 0.0, 0.0578], ["Si", 0.1656, 0.1659, 0.0575], ["Si", 0.3329, 0.4998, 0.0577], ["Si", 0.5, 0.8338, 0.0575], ["Si", 0.4992, 0.3329, 0.0579], ["Si", 0.6659, 0.6659, 0.0578], ["Si", 0.833, 0.9998, 0.0575], ["Si", 0.6665, 0.166, 0.0574], ["Si", 0.8335, 0.4996, 0.0581], ["Si", 0.9995, 0.8334, 0.0574], ["Si", 0.9991, 0.3329, 0.0579], ["C", 0.1667, 0.5, 0.0722], ["C", 0.3333, 0.8333, 0.0722], ["C", 0.1667, 1.0, 0.0722], ["C", 0.3333, 0.3333, 0.0722], ["C", 0.5, 0.6667, 0.0722], ["C", 0.5, 0.1667, 0.0722], ["C", 0.6667, 0.5, 0.0722], ["C", 0.8333, 0.8333, 0.0722], ["C", 0.6667, 1.0, 0.0722], ["C", 0.8333, 0.3333, 0.0722], ["C", 0.0, 0.6667, 0.0722], ["C", 0.0, 0.1667, 0.0722], ["Si", 0.1667, 0.5, 0.1158], ["Si", 0.3333, 0.8333, 0.1158], ["Si", 0.1667, 1.0, 0.1158], ["Si", 0.3333, 0.3333, 0.1158], ["Si", 0.5, 0.6667, 0.1158], ["Si", 0.5, 0.1667, 0.1158], ["Si", 0.6667, 0.5, 0.1158], ["Si", 0.8333, 0.8333, 0.1158], ["Si", 0.6667, 1.0, 0.1158], ["Si", 0.8333, 0.3333, 0.1158], ["Si", 0.0, 0.6667, 0.1158], ["Si", 0.0, 0.1667, 0.1158], ["C", 0.1667, 0.6667, 0.1303], ["C", 0.3333, 0.0, 0.1303], ["C", 0.1667, 0.1667, 0.1303], ["C", 0.3333, 0.5, 0.1303], ["C", 0.5, 0.8333, 0.1303], ["C", 0.5, 0.3333, 0.1303], ["C", 0.6667, 0.6667, 0.1303], ["C", 0.8333, 0.0, 0.1303], ["C", 0.6667, 0.1667, 0.1303], ["C", 0.8333, 0.5, 0.1303], ["C", 0.0, 0.8333, 0.1303], ["C", 0.0, 0.3333, 0.1303], ["Si", 0.1667, 0.6667, 0.1737], ["Si", 0.3333, 0.0, 0.1737], ["Si", 0.1667, 0.1667, 0.1737], ["Si", 0.3333, 0.5, 0.1737], ["Si", 0.5, 0.8333, 0.1737], ["Si", 0.5, 0.3333, 0.1737], ["Si", 0.6667, 0.6667, 0.1737], ["Si", 0.8333, 0.0, 0.1737], ["Si", 0.6667, 0.1667, 0.1737], ["Si", 0.8333, 0.5, 0.1737], ["Si", 0.0, 0.8333, 0.1737], ["Si", 0.0, 0.3333, 0.1737], ["C", 1.0, 0.5, 0.188], ["C", 0.1667, 0.8333, 0.188], ["C", 0.0, 0.0, 0.188], ["C", 0.1667, 0.3333, 0.188], ["C", 0.3333, 0.6667, 0.188], ["C", 0.3333, 0.1667, 0.188], ["C", 0.5, 0.5, 0.188], ["C", 0.6667, 0.8333, 0.188], ["C", 0.5, 1.0, 0.188], ["C", 0.6667, 0.3333, 0.188], ["C", 0.8333, 0.6667, 0.188], ["C", 0.8333, 0.1667, 0.188], ["Si", 1.0, 0.5, 0.2316], ["Si", 0.1667, 0.8333, 0.2316], ["Si", 0.0, 0.0, 0.2316], ["Si", 0.1667, 0.3333, 0.2316], ["Si", 0.3333, 0.6667, 0.2316], ["Si", 0.3333, 0.1667, 0.2316], ["Si", 0.5, 0.5, 0.2316], ["Si", 0.6667, 0.8333, 0.2316], ["Si", 0.5, 1.0, 0.2316], ["Si", 0.6667, 0.3333, 0.2316], ["Si", 0.8333, 0.6667, 0.2316], ["Si", 0.8333, 0.1667, 0.2316], ["C", 0.1667, 0.6667, 0.2461], ["C", 0.3333, 0.0, 0.2461], ["C", 0.1667, 0.1667, 0.2461], ["C", 0.3333, 0.5, 0.2461], ["C", 0.5, 0.8333, 0.2461], ["C", 0.5, 0.3333, 0.2461], ["C", 0.6667, 0.6667, 0.2461], ["C", 0.8333, 0.0, 0.2461], ["C", 0.6667, 0.1667, 0.2461], ["C", 0.8333, 0.5, 0.2461], ["C", 0.0, 0.8333, 0.2461], ["C", 0.0, 0.3333, 0.2461], ["H", 0.1667, 0.6667, 0.2707], ["H", 0.3333, 0.0, 0.2707], ["H", 0.1667, 0.1667, 0.2707], ["H", 0.3333, 0.5, 0.2707], ["H", 0.5, 0.8333, 0.2707], ["H", 0.5, 0.3333, 0.2707], ["H", 0.6667, 0.6667, 0.2707], ["H", 0.8333, 0.0, 0.2707], ["H", 0.6667, 0.1667, 0.2707], ["H", 0.8333, 0.5, 0.2707], ["H", 0.0, 0.8333, 0.2707], ["H", 0.0, 0.3333, 0.2707], ["O", 0.7949, 0.0002, 0.7156], ["Hf", 0.0057, 0.0799, 0.8012], ["O", 0.8604, 0.9452, 0.9025], ["O", 0.6631, 0.3417, 0.9641], ["O", 0.4769, 0.9997, 0.9618], ["O", 0.4975, 0.4966, 0.6693], ["Hf", 0.2631, 0.6836, 0.822], ["O", 0.1929, 0.5373, 0.8542], ["O", 0.2011, 0.713, 0.9074], ["O", 0.6852, 0.6592, 0.9155], ["Al", 0.1858, 0.8413, 0.8871], ["O", 0.8318, 0.6716, 0.6708], ["O", 0.6546, 0.4226, 0.725], ["Hf", 0.4726, 0.2039, 0.8758], ["O", 0.3264, 0.5086, 0.9139], ["O", 0.1564, 0.3316, 0.9621], ["O", 0.4761, 0.3348, 0.7912], ["O", 0.5966, 0.1293, 0.8534], ["O", 0.0229, 0.9242, 0.7244], ["Hf", 0.7377, 0.0548, 0.7557], ["Hf", 0.5337, 0.5017, 0.7135], ["O", 0.9053, 0.3438, 0.7189], ["Hf", 0.6735, 0.4605, 0.9293], ["Hf", 0.7921, 0.5662, 0.8214], ["Al", 0.3502, 0.2368, 0.7629], ["O", 0.0171, 0.4932, 0.6694], ["O", 0.3635, 0.3981, 0.7415], ["Hf", 0.8456, 0.364, 0.8862], ["O", 0.7531, 0.3811, 0.7938], ["O", 0.1701, 0.8599, 0.9613], ["O", 0.1914, 0.2316, 0.7803], ["O", 0.0326, 0.8532, 0.8969], ["O", 0.4406, 0.101, 0.7711], ["Hf", 0.9372, 0.1434, 0.9246], ["O", 0.099, 0.4802, 0.7909], ["O", 0.8661, 0.5308, 0.9096], ["O", 0.384, 0.641, 0.7913], ["O", 0.3435, 0.6646, 0.9618], ["Al", 0.9956, 0.3021, 0.6895], ["O", 0.0273, 0.3704, 0.9055], ["O", 0.6478, 0.2794, 0.9036], ["O", 0.3608, 0.1134, 0.8352], ["O", 0.3272, 0.1618, 0.961], ["Hf", 0.5227, 0.6931, 0.9301], ["Al", 0.3545, 0.7453, 0.7583], ["O", 0.6146, 0.6084, 0.8141], ["Hf", 0.1599, 0.123, 0.6983], ["O", 0.7575, 0.9056, 0.8441], ["Hf", 0.1639, 0.5523, 0.9319], ["Hf", 0.5615, 0.2016, 0.8076], ["O", 0.595, 0.3787, 0.8439], ["O", 0.8254, 0.6499, 0.9632], ["O", 0.9116, 0.6762, 0.7852], ["O", 0.4905, 0.4888, 0.9612], ["Hf", 0.9058, 0.3305, 0.8059], ["O", 0.8084, 0.9332, 0.7832], ["Hf", 0.8307, 0.4657, 0.7022], ["Al", 0.4782, 0.4291, 0.8235], ["O", 0.8609, 0.7164, 0.8511], ["Hf", 0.6065, 0.7903, 0.8045], ["O", 0.5481, 0.8654, 0.7647], ["Al", 0.9047, 0.8857, 0.8654], ["Al", 0.3317, 0.0022, 0.9445], ["O", 0.3263, 0.6664, 0.6678], ["Hf", 0.8968, 0.8106, 0.931], ["Hf", 0.1984, 0.6945, 0.6965], ["O", 0.997, 0.9963, 0.6675], ["O", 0.4666, 0.3504, 0.9062], ["O", 0.8017, 0.1454, 0.8922], ["O", 0.1392, 0.3049, 0.6665], ["O", 0.6727, 0.6982, 0.7249], ["O", 0.8901, 0.4458, 0.844], ["O", 0.1189, 0.9661, 0.7897], ["O", 0.7042, 0.1267, 0.798], ["O", 0.3313, 0.0169, 0.903], ["Hf", 0.0683, 0.7968, 0.7586], ["O", 0.2258, 0.7714, 0.7823], ["O", 0.32, 0.134, 0.7272], ["Hf", 0.6399, 0.971, 0.868], ["O", 0.5371, 0.837, 0.9012], ["O", 0.1958, 0.8244, 0.8462], ["O", 0.8417, 0.1635, 0.9615], ["O", 0.5227, 0.0008, 0.6674], ["O", 0.2529, 0.5894, 0.7334], ["Hf", 0.1642, 0.387, 0.7556], ["O", 0.0012, 0.2331, 0.8341], ["O", 0.0166, 0.5101, 0.9635], ["O", 0.9808, 0.9922, 0.9595], ["O", 0.836, 0.1697, 0.6674], ["O", 0.6633, 0.8206, 0.9624], ["O", 0.949, 0.2132, 0.7723], ["O", 0.1695, 0.8233, 0.668], ["O", 0.0575, 0.0129, 0.843], ["O", 0.3104, 0.1626, 0.6674], ["O", 0.3181, 0.8586, 0.728], ["Al", 0.6746, 0.0234, 0.6882], ["O", 0.3313, 0.3692, 0.8471], ["Hf", 0.8318, 0.8385, 0.6991], ["Hf", 0.3076, 0.323, 0.9336], ["Hf", 0.1599, 0.3478, 0.8656], ["O", 0.0875, 0.2487, 0.719], ["O", 0.1426, 0.2095, 0.9043], ["O", 0.6099, 0.0832, 0.7229], ["O", 0.4804, 0.8287, 0.8348], ["Al", 0.4333, 0.0505, 0.7322], ["Al", 0.1882, 0.9692, 0.8271], ["O", 0.7, 0.3484, 0.6677], ["O", 0.6833, 0.861, 0.668], ["O", 0.0101, 0.6506, 0.722]]}, "definitions": "The barrier for holes is the channel's valence edge less the insulator's, and that for electrons is the insulator's conduction edge less the channel's. By our own rule, the glass's valence edge passes over one filled level for every 20 anions, which in oxides usually puts it 0.2 to 0.7 eV under the highest, and with nitrogen can put it further. Its conduction edge passes over up to as many empty levels that are spread over fewer than ten atoms.", "run_times": ["r²SCAN and HSE06 on the channel's crystal (8 atoms): 8 s on 16 vCPUs (Intel Xeon).", "melt, quench and vibrations of the glass with PET-MAD, 6 runs (114 atoms): 2,317 to 2,909 s each on 4 vCPUs (AMD EPYC).", "r²SCAN relaxation of the glass in the DFT code, 6 runs (114 atoms): 196 to 564 s each on 16 vCPUs (AMD EPYC, Intel Xeon).", "levels of the glass in the DFT code, once with HSE06 and twice with dielectric-dependent PBE0, 6 runs (114 atoms): 466 to 752 s each on 16 vCPUs (AMD EPYC).", "melt and quench of the insulator on the channel with PET-MAD, 10 runs (277 atoms): 1,115 to 5,587 s each on 16 vCPUs (AMD EPYC, Intel Xeon).", "r²SCAN relaxation of the stack in the DFT code, 10 runs (373 atoms): 176 to 544 s each on 16 vCPUs (AMD EPYC, Intel Xeon)."]}